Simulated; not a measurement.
{"formula": "Cs2Pt3USe6", "space_group": "Fmmm", "property": "band gap", "method": {"name": "HSE06, without phonons or spin–orbit coupling", "program": "dft", "known_error": "We have no test on such magnets, and in our tests on four magnetic dioxides of actinides HSE06 missed the measured gap by 0.3 eV on average."}, "notes": ["The least direct gap is taken within one spin.", "HSE06's band edges were sought on its k-mesh, at points where the ground state's bands lie at or near their edges, and where its own levels pointed to a narrower gap. So a place that symmetry doesn't fix is usually taken from those bands, and is only rough.", "Spin–orbit coupling, which is left out, splits a partly filled f shell, and may change this gap markedly.", "Coordinates of k are in the reciprocal axes of the conventional cell.", "The remaining notes are on the crystal's structure and ground state.", "A partly filled 5f shell has several states in r²SCAN, and a calculation can end in one that is up to 0.1 eV per atom above the lowest, with another gap and another ranking of the magnetic orders.", "The ground state's moments on uranium are the spins alone, without the orbital moments that spin–orbit coupling brings. The real moments on uranium, and their order, may be quite different, or they may vanish.", "r²SCAN puts the filled 5f levels of uranium too high and the empty ones too low, so the real gap may be much wider than r²SCAN's.", "r²SCAN+rVV10 can choose the wrong magnetic order, or give one to a crystal that really has none."], "caution": "The crystal's structure or ground state is in some doubt; see the notes after the results.", "values": {"band_gap_eV": 1.76, "gap_type": "between opposite spins", "valence_top_at": "near k = (0.34, 0.03, 1)", "conduction_bottom_at": "near k = (0.34, 0.03, 1)", "least_direct_gap_eV": 1.82, "least_direct_gap_at": "near k = (0.34, 0.03, 1)", "band_gap_with_spin_orbit_eV": null}, "structure": {"cell": {"a": 10.106, "b": 15.452, "c": 17.65}, "sites": [["Cs", "8f", 0.25, 0.25, 0.25], ["Cs", "8h", 0, 0.1857, 0], ["Pt", "8g", 0.3333, 0, 0], ["Pt", "16n", 0.1669, 0, 0.1618], ["U", "8i", 0, 0, 0.3324], ["Se", "16m", 0, 0.1086, 0.1994], ["Se", "32p", 0.191, 0.1105, 0.4004]], "relaxed_in": "r²SCAN+rVV10", "starting_structure": "a measured one from the Crystallography Open Database"}, "ground_state": {"method": "r²SCAN+rVV10", "program": "dft", "energy_above_hull_meV_per_atom": 0, "band_gap_eV": 0.41, "band_gap_with_spin_orbit_eV": 0.39, "magnetic_order": "ferromagnetic", "kind_of_order_is_decided_in_this_method": false}, "notes_on_the_results": {"notes": ["The valence top is in the minority spin, and the conduction bottom in the other.", "HSE06 with spin–orbit coupling isn't set up here for magnets. The change that the coupling makes in r²SCAN+rVV10 would leave a gap of 1.74 eV, but what it does to this partly filled shell there needn't hold in HSE06.", "The remaining notes are on the crystal's structure and ground state.", "The magnetic order is undecided, since the lowest states are too close to rank with confidence.", "The gap depends on the order: in r²SCAN+rVV10 and on the same k-points, another state, with opposed spins and no net moment, has a gap that is 0.18 eV wider.", "The ground state's band edges weren't searched for again with spin–orbit coupling, so its gap with that may be too wide."]}, "run_times": {"this_property": ["HSE06 single point with band energies, 2 runs (24 atoms, 16 k-points, bands at 4 k-points, spin-polarised): 12 to 13 min each on 32 vCPUs (AMD EPYC).", "PBEsol+U single point, 2 runs (24 atoms, 4 k-points, spin-polarised): 33 to 53 s each on 4 vCPUs (AMD EPYC).", "PBEsol+U search for the lowest filling of the orbitals (24 atoms, 4 k-points, spin-polarised, light settings): 4.4 min on 4 vCPUs (AMD EPYC).", "Together these used 13 vCPU-hours."]}}